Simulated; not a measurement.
{"formula": "ScHfCo2", "space_group": "P4/mmm", "property": "magnetic ground state among collinear orders", "method": {"name": "r²SCAN", "program": "dft", "known_error": "On metals of V to Ni other than oxides and halides in our tests, it told rightly whether a magnet has a net moment or is an antiferromagnet in 82 of 96, made strong magnets' net moments 14% too large on average, and gave moments to 13 of 22 that have no magnetic order. Its competing phases and elements may have used any of our builds. Put on one zero, their energies agreed within 0.13 meV per atom in nine of ten, but about one magnetic run in fifty ended in another state."}, "notes": ["The moments are spins alone, and a site's is that within a sphere whose radius is about 0.4 of its atom's shortest bond.", "The values with spin–orbit coupling rest on a further run, with no atom moved and the spins started along c. All the others leave it out.", "The polarisation is averaged over about 0.1 eV.", "Moments that are too large can reverse the polarisation's sign, as they do in iron.", "In our tests r²SCAN made most magnetic metals' net moments too large, a few by over half. A weak moment can be several times too large, and even a large one may not be real."], "caution": "Some of these results are doubtful; see the notes after them.", "structure": {"cell": {"a": 4.46, "c": 3.143}, "sites": [["Sc", "1a", 0, 0, 0], ["Hf", "1c", 0.5, 0.5, 0], ["Co", "2e", 0, 0.5, 0.5]], "relaxed_in": "r²SCAN", "starting_structure": "a calculated one from the Open Quantum Materials Database"}, "values": {"magnetic_order": "ferromagnetic", "kind_of_order_is_decided_in_this_method": true, "net_moment_μB_per_formula_unit": 1.15, "magnetisation_T": 0.21, "site_moments_μB": {"Sc": -0.29, "Hf": -0.27, "Co": 1.24}, "spin_polarisation_at_fermi_level_percent": 59, "with_spin_orbit": {"sizes_of_spin_moments_μB": {"Sc": 0.29, "Hf": 0.26, "Co": 1.24}, "net_spin_moment_μB_per_formula_unit": 1.15}, "without_it_on_the_same_k_points": {"sizes_of_spin_moments_μB": {"Sc": 0.29, "Hf": 0.27, "Co": 1.24}, "net_spin_moment_μB_per_formula_unit": 1.14}, "list_of_orders": [{"order": "parallel spins", "energy_meV_per_magnetic_atom": 0}, {"order": "spins opposed in 1/6 of the Co–Co pairs at 3.15 Å and 1/3 at 4.45 Å", "energy_meV_per_magnetic_atom": 68}, {"order": "spins opposed in 1/3 of the Co–Co pairs at 3.15 Å and 2/3 at 4.45 Å", "energy_meV_per_magnetic_atom": 73}, {"order": "spins opposed in 1/3 of the Co–Co pairs at 3.15 Å and half at 4.45 Å", "energy_meV_per_magnetic_atom": 128}, {"order": "spins opposed in all of the Co–Co pairs at 3.15 Å and none at 4.45 Å (1.0 μB on Co)", "energy_meV_per_magnetic_atom": 232}]}, "ground_state": {"method": "r²SCAN", "program": "dft", "energy_above_hull_meV_per_atom": 0}, "notes_on_the_results": {"notes": ["By their coarse meshes of k-points, the list's energies can be several meV off.", "The opposed moments on Sc and Hf are too small to count in the order's name, and over 0.5 μB they would make it ferrimagnetic.", "This is the lowest state found from 11 collinear starts. The list's distances and energies, per Co, are from rougher runs with fewer k-points, on the structure relaxed from parallel spins. With the two compared states relaxed and with the full k-points, the best other state of short period (spins opposed in 1/3 of the pairs at 3.15 Å and 2/3 at 4.45 Å) lies 72 meV per Co higher. An order that turns over less often, as with two layers up and two down, or unevenly, as with one spin in four, lies closer to parallel spins, at +68 meV per Co in the rougher runs, but isn't counted as the best other state. The list leaves out further states, from +135 up."]}}